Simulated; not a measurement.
{"formula": "Ca2Cu2HfS5", "space_group": "C2/m", "property": "orbital make-up of the electronic states", "method": {"name": "r²SCAN, with Löwdin's projections of the states", "program": "our DFT code", "known_error": "In our tests on 61 crystals, our DFT code and VASP agreed within 0.05 eV on a centre and 1 point on a share nine times in ten, but another choice of orbitals often changes a share by 10 to 60% of itself, and typically moves a centre by 0.1 eV, or by 0.3 for an early metal's d and 0.7 for a metal's p."}, "notes": ["Our DFT code projects the states on free atoms' orbitals, made orthogonal by Löwdin's method, and our own script averages over energy, so counts and shares are approximate.", "A shell's centre is the mean energy of the middle 80% of its filled states, over all its element's atoms, and its marks are the means around their 10% and 90% points. Its count includes its share of the bonds, so a formally empty shell has one too.", "Energies are from the valence-band top, and states are counted down to −12 eV, or −17 for Hf 5d and S 3p. A shell may have gaps between its marks, so its centre is a mean and needn't be a level. Weight in a distant band can pull a mark far out, and the centre too.", "The shares of the highest filled and the lowest empty state are means over any states that are degenerate with them. Those within 0.3 eV can differ, since a flatter band nearby can outweigh that state.", "The rest of the states lies in shells that aren't named, such as most elements' outer s, or in no orbital, as between the atoms. Most metals' empty p shells aren't projected on, so their neighbours' counts and shares take in part of that weight.", "The empty d shell of Ca is projected on for the shares, and not for the counts.", "The d shell of Ca is wide enough to take in part of the neighbours' states, so its weight in the filled states can be too high.", "These states are calculated without spin–orbit coupling, which would split Hf 5d.", "The remaining notes are on the crystal's structure and ground state.", "r²SCAN puts Cu's and Ag's filled d levels too high, so such a compound's gap is typically 0.6 to 1.1 eV too narrow, and can close."], "values": {"filled_shells": {"Cu 3d": {"electrons_per_atom": 9.7, "centre_eV": -2.25, "lower_mark_eV": -4.2, "upper_mark_eV": -0.9}, "Hf 5d": {"electrons_per_atom": 2.7, "centre_eV": null, "lower_mark_eV": null, "upper_mark_eV": -1.6}, "S 3p": {"electrons_per_atom": 5.0, "centre_eV": -3.63, "lower_mark_eV": -5.5, "upper_mark_eV": -1.1}}, "shares_within_0.3_eV_of_the_valence_band_top_percent": {"S 3p": 52, "Cu 3d": 41, "Ca 3d": 3, "Hf 5d": 1, "the rest": 2}, "shares_within_0.3_eV_of_the_conduction_band_bottom_percent": {"Hf 5d": 66, "S 3p": 13, "Cu 3d": 6, "Ca 3d": 6, "the rest": 10}, "shares_of_the_highest_filled_state_percent": {"S 3p": 56, "Cu 3d": 40, "Ca 3d": 2, "the rest": 1}, "shares_of_the_lowest_empty_state_percent": {"Hf 5d": 64, "S 3p": 10, "Ca 3d": 9, "Cu 3d": 6, "the rest": 11}}, "structure": {"cell": {"a": 12.538, "b": 3.761, "c": 9.156, "beta": 116.61}, "sites": [["Ca", "4i", 0.1669, 0, 0.7069], ["Cu", "4i", 0.4364, 0, 0.7011], ["Hf", "2a", 0, 0, 0], ["S", "2d", 0, 0.5, 0.5], ["S", "4i", 0.1654, 0, 0.2931], ["S", "4i", 0.3837, 0, 0.0624]], "relaxed_in": "r²SCAN", "starting_structure": "a calculated one, made by putting other elements into a structure from the Materials Project or the Crystallography Open Database and relaxing it with the learned potential PET-OMat"}, "ground_state": {"method": "r²SCAN", "program": "our DFT code", "energy_above_hull_meV_per_atom": 18, "magnetic_order": "none"}, "notes_on_the_results": {"notes": ["Part of Hf 5d lies far down, among the s bands, which pull its lower mark down to −12.2 eV, and can pull its centre too, which comes out at −4.77 eV, so neither is given as a value."]}, "run_times": {"this_property": ["Our DFT code, r²SCAN single point with density of states, 2 runs (10 atoms, 9×9×9 k-mesh, 16×16×16 k-mesh for the density of states): 68 to 81 s each on 16 vCPUs (AMD EPYC).", "Of these, the runs added for the analysis of the shells (methods run: r²SCAN) used 18 vCPU-minutes.", "Of these, the runs added for the analysis of the band edges (methods run: r²SCAN) used 22 vCPU-minutes.", "A calculation may also rest on runs that weren't added for it."]}}